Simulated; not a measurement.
{"formula": "La5Tc2O12", "space_group": "C2/m", "property": "refractive index and optical absorption", "method": {"name": "r²SCAN by independent particles, moved to HSE06's gap, without excitons, local fields, phonons or spin–orbit coupling", "program": "dft", "known_error": "We have no test on magnets, and in our tests on 54 other crystals with direct gaps over 1.2 eV, it missed the refractive index measured below the gap by 3% on average."}, "notes": ["The onsets share the error of HSE06's gap. In our one test on a magnet of a 4d or 5d metal HSE06's gap was about 2 eV wider than the measured one, and in 44 magnetic insulators of 3d metals it missed by 0.7 eV on average.", "The remaining notes are on the crystal's structure and ground state.", "r²SCAN can choose the wrong magnetic order, or give one to a crystal that really has none."], "caution": "Some of these results are doubtful; see the notes after them.", "structure": {"cell": {"a": 13.032, "b": 5.869, "c": 7.917, "beta": 107.72}, "sites": [["La", "2a", 0, 0, 0], ["La", "4i", 0.3097, 0, 0.1458], ["La", "4i", 0.3127, 0, 0.6674], ["Tc", "4h", 0, 0.2219, 0.5], ["O", "4i", 0.001, 0, 0.6897], ["O", "4i", 0.4995, 0, 0.3377], ["O", "8j", 0.156, 0.2504, 0.0787], ["O", "8j", 0.1565, 0.2479, 0.5767]], "relaxed_in": "r²SCAN", "starting_structure": "a calculated one from the Open Quantum Materials Database"}, "values": {"refractive_index_at_long_wavelengths": 2.67, "electronic_permittivity": 7.15, "refractive_index_at_589_nm": 2.57, "refractive_index_at_589_nm_by_polarisation": {"at 8° from c": 2.3, "at 4° from b": 2.65, "nearly perpendicular to the bc plane": 2.74}, "birefringence_at_long_wavelengths": 1.054, "birefringence_at_589_nm": 0.432, "abbe_number": null, "onset_of_direct_absorption_at_1_per_μm_eV": 0.64, "onset_above_band_gap_eV": 0.07, "onset_of_direct_absorption_at_10_per_μm_eV": 0.73, "direct_absorption_at_589_nm_per_μm": 0.75, "efficiency_of_an_ideal_solar_cell_0.5_μm_thick_by_direct_absorption_percent": 7.3}, "ground_state": {"method": "r²SCAN", "program": "dft", "energy_above_hull_meV_per_atom": 0, "magnetic_order": "antiferromagnetic"}, "notes_on_the_results": {"notes": ["Every transition is moved up by 0.39 eV, which makes the least direct gap 0.64 eV, as in HSE06. The band gap in HSE06 is 0.57 eV, and without phonons nothing is absorbed between the two.", "The transition across r²SCAN's least direct gap is forbidden or nearly so: its Kane energy 2|p|²/m is under 0.01 eV. No transition at that point up to 3.0 eV higher has a mean Kane energy of 1 eV. But absorption is strong just above that gap, so the transition across the least direct gap doesn't describe the edge.", "Some polarisation reaches 1 per μm at 0.64 eV, but from 1.08 to 1.70 eV none does, and only at 1.79 eV do they all. The first polarisation lies at 15° from a and the last at 46° from c, 67° apart. In between, the strongest absorption falls back to 0.00 per μm, at 1.09 eV.", "Up to 8 eV, the mean ε₂, smoothed by 0.1 eV, has 6 peaks, of which the lowest in energy and the most prominent are 7.9 at 0.8 eV, 3.9 at 3.3 eV, 3.0 at 4.0 eV and 6.3 at 7.4 eV.", "Light of 589 nm lies above the direct gap, so the index there is the real part of a complex one, which we haven't tested and which can change fast with the wavelength. The mean index rises by 0.2359 from 656 to 486 nm, for an Abbe number of 6.7, which doesn't count, since the crystal absorbs at or near those wavelengths.", "Sunlight (AM1.5G) offers 63.8 mA/cm² above the band gap of 0.57 eV, of which a film 500 nm thick on a mirror, with no reflection at its front, absorbs 28.0 by direct transitions. With only the radiative loss of a perfect absorber with that gap, a film's efficiency would be 7.3%. That is as uncertain as the absorption near the edge.", "The shift exceeds the gap that it corrects, so the strength of the absorption near the edge is uncertain. Where that absorption is strong, the index is uncertain too, even at long wavelengths. In a magnet one shift for all transitions is crude, and those within an ion's own shell, which colour many such crystals, are missing. r²SCAN misplaces the f levels of La, so the transitions from or to them are unreliable.", "A weaker band lies below the main absorption, and the onset at 1 per μm may be either's.", "HSE06 can hold up moments and open a false gap in a compound of a 4d or 5d metal that is really a metal, as many ruthenates and molybdates are.", "The remaining notes are on the crystal's structure and ground state.", "Without a U, the gap in r²SCAN of a compound with moments on an open d shell can be several times too narrow."]}, "run_times": {"this_property": ["HSE06 single point with band energies, 3 runs (38 atoms, 18 k-points, spin-polarised): from 2.0 min (bands at 7 k-points) to 2.9 min (bands at 8 k-points) on 32 vCPUs (Intel Xeon), summing to 7.0 min.", "PBEsol+U single point, 6 runs (38 atoms, 4 k-points, spin-polarised): 20 to 25 s each on 4 vCPUs (Intel Xeon), summing to 2.3 min.", "PBEsol+U search for the lowest filling of the orbitals (38 atoms, 4 k-points, spin-polarised, light settings): 5.3 min on 4 vCPUs (Intel Xeon).", "r²SCAN single point with independent-particle optics (38 atoms, 72 k-points, 417 bands, k·p interpolation between the k-points, spin-polarised): 7.1 min on 16 vCPUs (Intel Xeon).", "r²SCAN single point with independent-particle optics (38 atoms, 72 k-points, 1 k-point for the optics, 184 empty bands, spin-polarised): 2.7 min on 16 vCPUs (Intel Xeon).", "Together these used 6.8 vCPU-hours."]}}